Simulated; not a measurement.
{"formula": "Cu3CrS4", "space_group": "P-43m", "property": "orbital make-up of the electronic states", "method": {"name": "r²SCAN, with Löwdin's projections of the states", "program": "our DFT code", "known_error": "In our tests on 61 crystals, our DFT code and VASP agreed within 0.05 eV on a centre and 1 point on a share nine times in ten, but another choice of orbitals often changes a share by 10 to 60% of itself, and typically moves a centre by 0.1 eV, or by 0.3 for an early metal's d and 0.7 for a metal's p."}, "notes": ["Our DFT code projects the states on free atoms' orbitals, made orthogonal by Löwdin's method, and our own script averages over energy, so counts and shares are approximate.", "A shell's centre is the mean energy of the middle 80% of its filled states, over all its element's atoms, and its marks are the means around their 10% and 90% points. Its count includes its share of the bonds, so a formally empty shell has one too.", "Energies are from the Fermi level, and states are counted down to −12 eV, or −17 for Cr 3d and S 3p. A shell may have gaps between its marks, so its centre is a mean and needn't be a level. Weight in a distant band can pull a mark far out, and the centre too.", "Densities of states are of both spins, and are converged to about 5%, except beside narrow peaks and in dips. Those at the Fermi level are averaged over about 0.1 eV, so beside a steep edge they take in its tail.", "The rest of the states lies in shells that aren't named, such as most elements' outer s, or in no orbital, as between the atoms. Most metals' empty p shells aren't projected on, so their neighbours' counts and shares take in part of that weight.", "The remaining notes are on the crystal's structure and ground state.", "Without a U, r²SCAN can turn an insulating sulfide or selenide with moments into a metal, as r²SCAN did GaV₄S₈ in our tests, though most such metals had no gap in HSE06 either.", "r²SCAN can give a metal moments that are too large, or that the real one lacks, and can choose the wrong order."], "values": {"filled_shells": {"Cu 3d": {"electrons_per_atom": 9.6, "centre_eV": -2.72, "lower_mark_eV": -4.6, "upper_mark_eV": -1.3}, "Cr 3d": {"electrons_per_atom": 5.1, "centre_eV": -3.1, "lower_mark_eV": -7.0, "upper_mark_eV": -0.6}, "S 3p": {"electrons_per_atom": 4.7, "centre_eV": -4.05, "lower_mark_eV": -5.8, "upper_mark_eV": -1.0}}, "states_at_the_fermi_level_per_eV_per_atom": 0.29, "mean_states_per_eV_per_atom_in_ranges_from_the_fermi_level": {"−1.5 to 0 eV": 0.6, "−0.3 to 0 eV": 0.42, "0 to 0.3 eV": 0.25, "0 to 1.5 eV": 0.35}, "shares_at_the_fermi_level_percent": {"Cr 3d": 42, "S 3p": 31, "Cu 3d": 21, "the rest": 5}, "states_at_the_fermi_level_per_eV_per_atom_of_its_element": {"Cu 3d": 0.17, "Cr 3d": 0.99, "S 3p": 0.18}}, "structure": {"cell": {"a": 5.382}, "sites": [["Cu", "3c", 0, 0.5, 0.5], ["Cr", "1b", 0.5, 0.5, 0.5], ["S", "4e", 0.2655, 0.2655, 0.2655]], "relaxed_in": "r²SCAN", "starting_structure": "a calculated one, made by putting other elements into a structure from the Materials Project or the Crystallography Open Database and relaxing it with the learned potential PET-OMat"}, "ground_state": {"method": "r²SCAN", "program": "our DFT code", "energy_above_hull_meV_per_atom": 46, "magnetic_order": "ferromagnetic"}, "notes_on_the_results": {"notes": ["Within 1.5 eV of the Fermi level the density of states, per eV and atom and averaged over about 0.1 eV, is highest (1.24) at −0.85 eV. It stays above half of that from −1.13 to −0.63 eV. Within 1.5 eV of the Fermi level it is lowest (0.014) at +0.70 eV."]}, "run_times": {"this_property": ["Our DFT code, r²SCAN single point with density of states (8 atoms, 7×7×7 k-mesh, 12×12×12 k-mesh for the density of states, spin-polarised): 26 s on 16 vCPUs (AMD EPYC)."]}}